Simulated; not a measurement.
{"formula": "Ba3Ac2PuN6", "space_group": "C2/m", "property": "relaxed structure and formation energy", "method": {"name": "r²SCAN", "program": "dft", "known_error": "On compounds of Pa to Cm in our tests, with or without rVV10, it missed over 50 measured formation enthalpies by 0.07 to 0.08 eV per atom and 147 volumes by 2.2% on average."}, "notes": ["A learned potential took the relaxation's first steps, and DFT finished it. No distortion of lower symmetry was looked for, except any that an order of spins or orbitals brings, so the crystal may be unstable against one.", "The values with spin–orbit coupling rest on a further run, with no atom moved and the spins started along c. All the others leave it out. With Pa to Cm we haven't tested the coupling's effect on the formation energy against measurement, and it can differ much between functionals and between programs.", "The hull is built from a list of measured and predicted phases of these elements, in the same method. Most of those were relaxed by a learned potential and then loosely by DFT, which in a few left the potential's cell as it was.", "In our tests the cohesive energies of Th to Cm missed by up to 1 eV per atom.", "The density takes Pu's mass number as 244.", "A label such as Ba1 counts that element's sites, in the structure's order.", "The formation energy is relative to bcc Ba, fcc Ac, distorted δ-Pu (not its usual form, antiferromagnetic in r²SCAN, unlike the real metal) and N₂ molecules.", "Our list of phases has no other structure of this formula, so none was compared.", "A partly filled 5f shell has several states in r²SCAN, and a calculation can end in one that is up to 0.1 eV per atom above the lowest, with another gap and another ranking of the magnetic orders.", "The moments on plutonium are the spins alone, without the orbital moment, which opposes the spin and is usually as large or larger. The real moments on plutonium, and their order, may be quite different, or they may vanish.", "Actinium and plutonium have no stable isotopes, so this crystal is radioactive.", "r²SCAN can choose the wrong magnetic order, or give one to a crystal that really has none."], "caution": "Some of these results are doubtful; see the notes after them.", "values": {"formation_energy_eV_per_atom": -1.011, "energy_above_hull_meV_per_atom": 34, "cohesive_energy_eV_per_atom": 4.77, "band_gap_eV": 0.25, "gap_is_direct": true, "least_direct_gap_eV": 0.25, "density_g_per_cm3": 8.2, "volume_Å3_per_atom": 20.15, "magnetic_order": "ferromagnetic", "kind_of_order_is_decided_in_this_method": false, "net_moment_μB_per_formula_unit": 2.0, "formation_energy_with_spin_orbit_eV_per_atom": -1.046, "band_gap_with_spin_orbit_eV": 0.21, "dimensions_of_bonding": 3, "is_polar": false, "nearest_neighbours_Å": {"Pu–N": 2.13, "Ac–N": 2.67, "Ba–N": 2.7}, "neighbours": {"Ba1": "6 N (4 at 2.87 and 2 at 2.88 Å)", "Ba2": "6 N (2 at 2.70, 2 at 2.87 and 2 at 3.37 Å) [BaN₆ octahedron, uneven bonds, angles 75 to 103°]", "Ac": "6 N (2 at 2.67, 2 at 2.69 and 2 at 2.74 Å), 3 Ac (1 at 3.71 and 2 at 3.86 Å), 3 Pu (2 at 3.80 and 1 at 3.82 Å) and 6 Ba (2 at 3.86, 2 at 3.91 and 2 at 3.94 Å) [AcN₆ octahedron, angles 66 to 102°]", "Pu": "6 N (4 at 2.13 and 2 at 2.57 Å), 6 Ac (4 at 3.80 and 2 at 3.82 Å) and 6 Ba (4 at 3.84 and 2 at 3.91 Å) [PuN₆ octahedron, uneven bonds]", "N1": "1 Pu at 2.57 Å, 2 Ac at 2.67 Å and 3 Ba (2 at 2.70 and 1 at 2.88 Å)", "N2": "1 Pu at 2.13 Å, 2 Ac at 2.69 and 2.74 Å and 3 Ba (2 at 2.87 and 1 at 3.37 Å)"}, "shortest_distances_of_other_pairs_Å": {"Ba–Ba": 3.63}, "lowest_mixture_of_other_formulas": [{"formula": "AcN", "space_group": "P6_3mc", "share_of_atoms": 0.333, "formation_energy_eV_per_atom": -1.291, "structure_is_from": "the Materials Project"}, {"formula": "BaPuN2", "space_group": "P6_3/mmc", "share_of_atoms": 0.333, "formation_energy_eV_per_atom": -1.197, "structure_is_by_analogy": true}, {"formula": "Ba12N7", "space_group": "P2/m", "share_of_atoms": 0.186, "formation_energy_eV_per_atom": -0.624, "structure_is_from": "our own calculations"}, {"formula": "BaN2", "space_group": "C2/c", "share_of_atoms": 0.147, "formation_energy_eV_per_atom": -0.68, "structure_is_from": "the Materials Project"}], "energy_above_that_mixture_meV_per_atom": 34}, "structure": {"cell": {"a": 6.64, "b": 11.354, "c": 6.768, "beta": 108.58}, "sites": [["Ba", "2a", 0, 0, 0], ["Ba", "4g", 0, 0.3403, 0], ["Ac", "4h", 0, 0.1633, 0.5], ["Pu", "2d", 0, 0.5, 0.5], ["N", "4i", 0.2599, 0, 0.7316], ["N", "8j", 0.1977, 0.3655, 0.6825]], "relaxed_in": "r²SCAN", "before_relaxation": {"source": "a calculated one from the Alexandria database", "space_group": "C2/m", "cell": {"a": 6.598, "b": 11.442, "c": 6.768, "beta": 108.47}, "sites": [["Ba", "2a", 0, 0, 0], ["Ba", "4g", 0, 0.338, 0], ["Ac", "4h", 0, 0.1658, 0.5], ["Pu", "2d", 0, 0.5, 0.5], ["N", "4i", 0.2766, 0, 0.7042], ["N", "8j", 0.1991, 0.3643, 0.6844]]}}, "notes_on_the_results": {"notes": ["Through its 6 N, each Ba shares edges with 6 Ba, 4 Ac and 2 Pu, and corners with 4 Ac and 2 Pu. Through its 6 N, Ac shares edges with 6 Ba, 3 Ac and 3 Pu, and corners with 6 Ba. Through its 6 N, Pu shares edges with 6 Ba and 6 Ac, and corners with 6 Ba.", "The magnetic order is undecided, since the lowest states are too close to rank with confidence.", "The gap depends on the order: in r²SCAN and on the same k-points, another state, with opposed spins and no net moment, has a gap that is 0.13 eV wider.", "The band gap is direct, at the zone-boundary point k = (0.5, 0.5, −0.5). Both edges of the gap belong to the majority spin. r²SCAN puts the filled 5f levels of plutonium too high and the empty ones too low, so the real gap may be much wider than r²SCAN's. Here k is in the reciprocal axes of the conventional cell.", "Spin–orbit coupling changes the gap by at most a third, and on average narrows the direct gaps by under a third of the least one, so the bands are taken not to be inverted by it."]}, "run_times": {"relaxation_and_ground_state": ["The learned potential PET-OMat, first guess at the structure, which DFT may not use (12 atoms): 12 s on 4 vCPUs (AMD EPYC).", "r²SCAN single point, 7 runs (12 atoms): from 28 s (84 k-points, light settings) to 72 s (96 k-points, spin-polarised, light settings) on 4 vCPUs (Intel Xeon), summing to 7.0 min.", "r²SCAN single point, 19 runs (spin-polarised): from 14 s (12 atoms, 128 k-points, light settings) to 4.0 min (48 atoms, 25 k-points, light settings) on 16 vCPUs (Intel Xeon), summing to 22 min.", "r²SCAN relaxation (12 atoms, 180 k-points, spin-polarised, 8 steps): 4.0 min on 16 vCPUs (Intel Xeon).", "r²SCAN single point with band energies, 2 runs (12 atoms, 192 k-points, spin-polarised): 64 s (bands at 8 k-points) and 70 s (bands at 151 k-points) on 16 vCPUs (Intel Xeon).", "r²SCAN single point with band energies (12 atoms, 60 k-points, bands at 14 k-points, spin-polarised): 92 s on 4 vCPUs (Intel Xeon).", "r²SCAN+SOC single point with band energies, 2 runs (12 atoms, 60 k-points): 2.7 min (bands at 14 k-points) and 4.8 min (with a search for the band edges over many further k-points) on 16 vCPUs (Intel Xeon).", "Together these used 10 vCPU-hours."]}}